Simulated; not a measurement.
{"reaction": "[Co(H₂O)₆]²⁺ + HPO₄²⁻ ⇌ [Co(HPO₄)(H₂O)₅] + H₂O", "what": "Binding of HPO₄²⁻, to give Co(II) with 1 × phosphate, at a net charge of 0", "ligand": {"name": "phosphate", "as_a_neutral_molecule": "H₃PO₄", "SMILES_without_its_movable_protons,_and_with_its_donors_numbered": "[O-:1]P([O-:2])([O-:3])=[O:4]"}, "about": "An equilibrium in water at 25 °C and infinite dilution, of the sort that decides what wet etches, cleans and polishes dissolve and keep in solution. A complex here has one central atom, and is given in its lowest form found, with whatever number of bound waters that has. Ions and ligands are crossed to fill series, so many of these species would really precipitate, polymerise or react further, or form too slowly to be seen, and none of that is considered.", "series": ["Binding of HPO₄²⁻, to give M(II) with 1 × phosphate, at a net charge of 0", "Binding of L, with a charge of −2, to give Co(II) with 1 × L, at a net charge of 0", "Binding of HPO₄²⁻, to give Co(II) with n × phosphate, at a net charge of +2 − 2n"], "method": {"solvent": "There are two models of the water, both inside a continuum. The fuller one gives each solute 12 explicit outer waters, beyond any that are bound to its centre. The other has no outer waters. The continuum has no hydrogen bonds, and hydrates small or highly charged ions too weakly, so without outer waters a reaction that neutralises charge is often too favourable by many powers of ten.", "structures": "The learned potential OrbMol-v2, with a cheap continuum and corrections from DFT, searched the number of bound waters, the donors, the protons' places, the shape and the conformation. The lowest forms were then relaxed in B3LYP-D4 by PySCF, in C-PCM water with SMD's radii, with def2-SVP on H to F, def2-TZVP on heavier atoms (less the main groups' f functions), and diffuse functions on N, chalcogens and halogens. They were ranked by their free energy in ωB97M-V, the main method, less 8 kJ/mol for each bound water, which is our estimate of its gain from outer waters. The lowest was given outer waters, as were any close second and any likely form with one or two more bound waters, which may last only among outer ones. The lowest of those was then taken, by that method and the potential's vibrations, or by DFT's own where those were in doubt. It's used in every method. The model with no outer waters uses the form from which that cluster was begun, which needn't be its own lowest. Except under its clusters, a species is described below as it is with no outer waters.", "outer_waters": "The learned potential searched about 250 arrangements of the outer waters on that form, and B3LYP-D4 relaxed the whole of the likeliest cluster in which the solute keeps its protons and ligands. Its vibrations are from one-sided differences of DFT's forces, less the potential's estimate of their anharmonic error. A solute X has the chemical potential of X(H₂O)₁₂, less that of (H₂O)₁₂ at a twelfth of the liquid's concentration. One minimum so stands for the liquid's many arrangements. Bound waters may come off as it relaxes, which leaves more than 12 outer ones, and those further ones are subtracted at water's own chemical potential. The solute's conformation isn't searched again among the waters, so it may keep an inner hydrogen bond that they would really open. A free ligand, or an ion with only water's ligands, usually has the mean of two or three independent searches. Any CCSD(T) value with outer waters is ωB97M-V's, plus what CCSD(T) changes in the reaction without them, in which each proton is for this counted as H₃O⁺ less H₂O. There is none if a species has another form among the waters.", "free_energies": "All methods share the terms for nuclear motion: a rigid rotor with B3LYP-D4's unscaled harmonic vibrations, from differences of its forces, with Grimme's free-rotor entropy for modes under about 100 cm⁻¹. Small imaginary wavenumbers, which waters' nearly free turns often give, count as real. The terms include the spin's multiplicity and the symmetry number, which for a complex and its clusters is that of its donors on the nearest ideal polyhedron, halved if it's chiral and its ligand isn't. A linear complex has the whole molecule's, if that is larger. Other forms, conformers and orbital degeneracy aren't counted. Solutes are at 1 mol/L, and water is the pure liquid.", "energies": "Final energies are single points by PySCF, in the def2-TZVPD basis with density fitting, in SMD's continuum of water at 25 °C, with SMD18's radii for Br and I and at least 2 Å for each metal. Elements past Kr have def2's scalar-relativistic core potentials, and there is no other relativity, no spin–orbit coupling and no counterpoise correction. The second continuum is C-PCM, with 1.2 times the van der Waals radii (1.32 Å for H, and at least 2.4 Å for metals) and no surface tensions. The values in a vacuum are on the same structures. There most ions with two or more negative charges don't bind their last electrons, which only the basis holds in. Open shells are unrestricted. Several fillings of the centre's open shell were tried where its levels lie close.", "water": "With outer waters, a water molecule's chemical potential is the step from (H₂O)₁₂ to (H₂O)₁₃, by the means of about 16 searches of each. Without them, it's that of one molecule in the continuum, at 55.34 mol/L.", "properties": "Charges, spins and Wiberg's bond orders are of ωB97M-V's orbitals in SMD, in intrinsic atomic orbitals that are built on the free atoms' Hartree–Fock orbitals. The frontier levels are that calculation's too, where the lowest empty one is often a diffuse state, and the dipole is about the centre of mass.", "tests": "Of 464 species that were searched again with twice the starts, 13 came out over 14 kJ/mol lower with outer waters, which is 2.5 powers of ten in a constant, and 13 as much higher. The largest fall was 25 kJ/mol. Of 925 searches of outer waters on ions that had several, 1 ended over 25 kJ/mol above their middle one, or the lower of two. Such a stray is left out, but wouldn't be noticed in a complex with a ligand, which nearly always has only one. In 189 reactions with no outer waters, ωB97M-V/def2-QZVPPD was 2.9 kJ/mol from the main method on average (4.2% of their free energies' mean size). In 189 reactions with no outer waters, ωB97M-V by Psi4 was 0.9 kJ/mol from the main method on average (1.3% of their free energies' mean size).", "runs": "The runs below include those on rival forms, whose warnings needn't apply to the forms that are used."}, "doubts": ["Some of these results are doubtful; see the notes after them."], "results": [{"model": "with 12 outer waters", "equation": "[Co(H₂O)₆]²⁺ + HPO₄²⁻ ⇌ [Co(HPO₄)(H₂O)₅] + H₂O", "known_error": "Against 553 binding constants that were measured, or follow from measured constants, ωB97M-V's values with 12 outer waters were 2.5 powers of ten off on average (50% of their mean size), with a mean error of +1.8. The other methods' average misses were: PBE0-D3(BJ) 3.3, r²SCAN-D4 2.9, CCSD(T) 2.5 (on 131). Between like-charged cases that differ only in the ion or the ligand, the 2741 changes were off by 67% of their measured mean size, and 92% of the 1754 of a power of ten or more had the right sign. Within one oxidation state, the 2708 changes were off by 67% of their measured mean size, and 92% of the 1736 of a power of ten or more had the right sign. The check of ωB97M-V, whose marks were 2 powers of ten, 50% and 85%, was missed. For the 270 with a ligand that we class, like this one, as binding by one donor, the mean error was +0.3, with a standard deviation of 1.9. For the 77 with this case's charges, the mean error was +2.1, with a standard deviation of 2.1. For the 52 with this ion, the mean error was +2.8, with a standard deviation of 2.4. For the 30 with this ligand, the mean error was −0.5, with a standard deviation of 2.0.", "scatter": "Independent searches of one solute's outer waters scatter by about 6 kJ/mol, which here is a standard deviation of about 1.3 in the value.", "log₁₀ K of binding": {"ωB97M-V": 4.7, "PBE0-D3(BJ)": 6.0, "r²SCAN-D4": 5.2}, "agreement": "The 3 methods agree in sign, and span 1.3, or 28% of ωB97M-V's value. They share the structures and the model of the water, whose errors aren't in that spread."}, {"model": "with no outer waters", "equation": "[Co(H₂O)₆]²⁺ + HPO₄²⁻ ⇌ [Co(HPO₄)(H₂O)₅] + H₂O", "known_error": "Against 553 binding constants that were measured, or follow from measured constants, ωB97M-V's values with no outer waters were 9.3 powers of ten off on average (185% of their mean size), with a mean error of +9.3. The other methods' average misses were: PBE0-D3(BJ) 10.0, r²SCAN-D4 10.1, LC-ωPBE-D3(BJ) 10.4, CCSD(T) 9.1 (on 188). Between like-charged cases that differ only in the ion or the ligand, the 2741 changes were off by 121% of their measured mean size, and 93% of the 1754 of a power of ten or more had the right sign. Within one oxidation state, the 2708 changes were off by 120% of their measured mean size, and 93% of the 1736 of a power of ten or more had the right sign. The check of ωB97M-V, whose marks were 2 powers of ten, 50% and 85%, was missed. For the 270 with a ligand that we class, like this one, as binding by one donor, the mean error was +6.9, with a standard deviation of 5.1. For the 77 with this case's charges, the mean error was +10.2, with a standard deviation of 3.4. For the 52 with this ion, the mean error was +7.8, with a standard deviation of 5.1. For the 30 with this ligand, the mean error was +6.5, with a standard deviation of 3.8.", "log₁₀ K of binding": {"ωB97M-V": 12.8, "PBE0-D3(BJ)": 13.8, "r²SCAN-D4": 14.5, "LC-ωPBE-D3(BJ)": 13.1}, "agreement": "The 4 methods agree in sign, and span 1.7, or 13% of ωB97M-V's value. They share the structures and the model of the water, whose errors aren't in that spread.", "in_another_continuum": {"ωB97M-V in C-PCM": 21.2}}], "free_energy's_parts_kJ_per_mol": {"ωB97M-V energy in a vacuum": -1694.7, "ωB97M-V SMD solvation": 1593.8, "B3LYP-D4 nuclear motion, with spin and symmetry": 27.7, "total with no outer waters": -73.2, "ωB97M-V change to the model with outer waters": 46.5, "total with 12 outer waters": -26.7}, "species": [{"species": "[Co(H₂O)₆]²⁺", "spin": "quartet", "spins_tried": ["quartet"], "ωB97M-V_⟨S²⟩": 3.754, "coordination_number": 6, "shape": "octahedral", "bonds_to_the_centre": [{"donor": "H₂O", "B3LYP-D4_lengths_Å": [2.112, 2.113, 2.113, 2.126, 2.126, 2.126], "ωB97M-V_bond_orders": [0.16, 0.16, 0.16, 0.16, 0.16, 0.16]}], "ωB97M-V_charges_e": {"Co": 1.44, "H₂O, on average": 0.09}, "ωB97M-V_spin_on_the_centre": 2.8, "most_positive_proton": {"on": "O", "ωB97M-V_charge_e": 0.436, "B3LYP-D4_bond_length_Å": 0.971}, "ωB97M-V_levels_eV": {"highest filled": -10.672, "lowest empty": 0.311}, "ωB97M-V_dipole_D": 8.37, "ωB97M-V_SMD_solvation_energy_kJ_per_mol": -928.8, "B3LYP-D4_zero_point_energy_kJ_per_mol": 384.8, "B3LYP-D4_symmetric_stretch_of_the_bonds_to_the_centre_cm⁻¹": 346, "symmetry_number": 24, "searched": {"relaxations by the learned potential": 396, "constitutions ranked by DFT": 13, "forms that DFT began to relax": 12}, "other_forms": [{"form": "[Co(H₂O)₅]²⁺", "spin": "quartet", "shape": "trigonal bipyramidal", "donors": {"H₂O": 5}, "free_energy_above_it_with_no_outer_waters_kJ_per_mol": {"ωB97M-V": 27.5, "PBE0-D3(BJ)": 23.6, "r²SCAN-D4": 29.8, "LC-ωPBE-D3(BJ)": 21.7}}], "its_clusters_with_outer_waters": [{"hydrogen_bonds_given_to_the_outer_waters": 12, "hydrogen_bonds_taken_from_them": 6, "ωB97M-V_charge_on_them_e": 0.52, "B3LYP-D4_bonds_to_the_centre_Å": {"H₂O": [2.138, 2.142, 2.143, 2.153, 2.156, 2.156]}, "ωB97M-V_chemical_potential_less_that_with_no_outer_waters_kJ_per_mol": -12.3}, {"hydrogen_bonds_given_to_the_outer_waters": 12, "hydrogen_bonds_taken_from_them": 3, "ωB97M-V_charge_on_them_e": 0.63, "B3LYP-D4_bonds_to_the_centre_Å": {"H₂O": [2.072, 2.134, 2.137, 2.148, 2.15, 2.172]}, "ωB97M-V_chemical_potential_less_that_with_no_outer_waters_kJ_per_mol": -23.4}, {"hydrogen_bonds_given_to_the_outer_waters": 12, "hydrogen_bonds_taken_from_them": 4, "ωB97M-V_charge_on_them_e": 0.59, "B3LYP-D4_bonds_to_the_centre_Å": {"H₂O": [2.073, 2.13, 2.151, 2.156, 2.162, 2.167]}, "ωB97M-V_chemical_potential_less_that_with_no_outer_waters_kJ_per_mol": -14.9}]}, {"species": "HPO₄²⁻", "spin": "singlet", "the_ligands'_movable_protons_are_on": {"phosphoryl O": 1}, "most_positive_proton": {"on": "O", "ωB97M-V_charge_e": 0.405, "B3LYP-D4_bond_length_Å": 0.97}, "ωB97M-V_most_negative_donor's_charge_e": -1.22, "ωB97M-V_levels_eV": {"highest filled": -8.876, "lowest empty": 1.12}, "ωB97M-V_dipole_D": 5.08, "ωB97M-V_SMD_solvation_energy_kJ_per_mol": -1017.7, "B3LYP-D4_zero_point_energy_kJ_per_mol": 65.9, "symmetry_number": 1, "searched": {"relaxations by the learned potential": 176, "constitutions ranked by DFT": 1, "forms that DFT began to relax": 3}, "its_clusters_with_outer_waters": [{"hydrogen_bonds_given_to_the_outer_waters": 1, "hydrogen_bonds_taken_from_them": 10, "ωB97M-V_charge_on_them_e": -0.66, "ωB97M-V_chemical_potential_less_that_with_no_outer_waters_kJ_per_mol": -61.8}, {"hydrogen_bonds_given_to_the_outer_waters": 1, "hydrogen_bonds_taken_from_them": 8, "ωB97M-V_charge_on_them_e": -0.56, "ωB97M-V_chemical_potential_less_that_with_no_outer_waters_kJ_per_mol": -60.8}, {"hydrogen_bonds_given_to_the_outer_waters": 1, "hydrogen_bonds_taken_from_them": 10, "ωB97M-V_charge_on_them_e": -0.68, "ωB97M-V_chemical_potential_less_that_with_no_outer_waters_kJ_per_mol": -68.3}]}, {"species": "[Co(HPO₄)(H₂O)₅]", "spin": "quartet", "spins_tried": ["quartet"], "ωB97M-V_⟨S²⟩": 3.754, "coordination_number": 6, "shape": "octahedral", "opposite_each_other": ["H₂O and H₂O", "H₂O and H₂O", "H₂O and phosphoryl O of HPO₄"], "bonds_to_the_centre": [{"donor": "phosphoryl O of HPO₄", "B3LYP-D4_lengths_Å": [2.037], "ωB97M-V_bond_orders": [0.23]}, {"donor": "H₂O", "B3LYP-D4_lengths_Å": [2.131, 2.15, 2.152, 2.154, 2.159], "ωB97M-V_bond_orders": [0.15, 0.16, 0.15, 0.16, 0.14]}], "ωB97M-V_charges_e": {"Co": 1.42, "HPO₄": -1.65, "H₂O, on average": 0.05}, "ωB97M-V_spin_on_the_centre": 2.79, "the_ligands'_movable_protons_are_on": {"phosphoryl O": 1}, "most_positive_proton": {"on": "O", "ωB97M-V_charge_e": 0.434, "B3LYP-D4_bond_length_Å": 0.971}, "ωB97M-V_levels_eV": {"highest filled": -9.584, "lowest empty": 0.52}, "ωB97M-V_dipole_D": 24.46, "ωB97M-V_SMD_solvation_energy_kJ_per_mol": -321.9, "B3LYP-D4_zero_point_energy_kJ_per_mol": 395.4, "symmetry_number": 4, "searched": {"relaxations by the learned potential": 880, "constitutions ranked by DFT": 110, "forms that DFT began to relax": 21}, "other_forms": [{"form": "[Co(HPO₄)(H₂O)₄]", "spin": "quartet", "shape": "octahedral", "donors": {"phosphoryl O of HPO₄": 2, "H₂O": 4}, "the_ligands'_movable_protons_are_on": {"phosphoryl O": 1}, "free_energy_above_it_with_no_outer_waters_kJ_per_mol": {"ωB97M-V": 8.7, "PBE0-D3(BJ)": 12.3, "r²SCAN-D4": 13.8, "LC-ωPBE-D3(BJ)": 7.7}}, {"form": "[Co(HPO₄)(H₂O)₄]", "spin": "quartet", "shape": "square pyramidal", "donors": {"phosphoryl O of HPO₄": 1, "H₂O": 4}, "the_ligands'_movable_protons_are_on": {"phosphoryl O": 1}, "free_energy_above_it_with_no_outer_waters_kJ_per_mol": {"ωB97M-V": 18.2, "PBE0-D3(BJ)": 13.6, "r²SCAN-D4": 18.8, "LC-ωPBE-D3(BJ)": 12.7}}], "B3LYP-D4_harmonic_wavenumbers_cm⁻¹": "150i 59 63 74 96 105 114 126 128 138 147 155 179 197 212 236 248 254 292 300 312 324 378 385 396 399 403 416 420 483 511 522 533 536 590 602 614 787 952 955 976 994 1029 1100 1576 1583 1584 1598 1601 3042 3112 3749 3751 3754 3768 3803 3805 3827 3827 3830", "B3LYP-D4_atoms_Å": "Co 0.000 0.000 0.000; O 0.274 -0.327 1.991; P 1.677 -0.713 2.513; O 2.106 -2.078 2.001; O 1.537 -0.911 4.123; O 2.674 0.409 2.247; O 1.216 -1.710 -0.488; O -1.728 -1.283 -0.033; O 1.761 1.229 -0.097; O -1.284 1.680 0.433; O -0.321 0.379 -2.073; H -2.578 -0.816 -0.012; H 2.220 1.051 0.780; H 0.433 0.776 -2.538; H 1.628 -1.998 0.379; H -1.916 1.520 1.153; H -1.753 -1.891 0.724; H 1.961 -1.495 -1.070; H -1.088 0.926 -2.308; H 1.337 -0.083 4.590; H 1.559 2.177 -0.110; H -1.818 2.013 -0.307", "its_clusters_with_outer_waters": [{"hydrogen_bonds_given_to_the_outer_waters": 8, "hydrogen_bonds_taken_from_them": 8, "ωB97M-V_charge_on_them_e": 0.06, "B3LYP-D4_bonds_to_the_centre_Å": {"phosphoryl O of HPO₄": [2.097], "H₂O": [2.12, 2.126, 2.141, 2.158, 2.208]}, "ωB97M-V_chemical_potential_less_that_with_no_outer_waters_kJ_per_mol": -43.1}], "the_first_cluster's_B3LYP-D4_atoms_Å": "Co 0.000 0.000 0.000; O 0.429 -0.299 2.030; P 1.818 -0.808 2.513; O 2.007 -2.264 2.093; O 1.772 -0.819 4.111; O 2.917 0.125 2.029; O 1.068 -1.822 -0.446; O -1.851 -1.069 0.111; O 1.808 1.095 -0.226; O -1.136 1.832 0.481; O -0.427 0.437 -2.030; H -2.598 -0.459 -0.070; H 2.331 0.902 0.594; H 0.378 0.393 -2.619; H 1.459 -2.141 0.406; H -1.217 1.911 1.462; H -1.978 -1.407 1.033; H 1.841 -1.700 -1.057; H -1.086 -0.152 -2.428; H 1.553 0.070 4.523; H 1.620 2.062 -0.242; H -2.053 1.721 0.142; O -0.929 1.658 3.241; H -1.712 1.200 3.627; H -0.386 0.917 2.863; O 1.041 1.517 5.180; H 0.307 1.738 4.557; H 1.696 2.222 5.063; O -3.599 1.025 -0.472; H -4.416 1.192 0.025; H -3.833 1.162 -1.404; O 4.740 -0.918 0.269; H 4.104 -0.486 0.893; H 4.790 -1.836 0.621; O 1.834 0.395 -3.460; H 2.423 -0.224 -2.965; H 1.769 0.027 -4.354; O 3.280 -1.373 -1.939; H 3.877 -1.166 -1.163; H 3.678 -2.134 -2.386; O -1.686 -1.829 2.719; H -0.888 -1.256 2.593; H -1.304 -2.736 2.673; O -2.977 0.049 4.266; H -3.866 0.201 3.912; H -2.639 -0.739 3.782; O -0.111 -4.055 2.181; H 0.664 -3.443 2.186; H -0.380 -4.089 1.237; O 0.759 3.631 -0.392; H -0.045 3.158 -0.076; H 0.965 4.273 0.304; O 4.378 -3.396 1.512; H 4.181 -4.132 0.914; H 3.491 -3.019 1.757; O -0.853 -3.809 -0.576; H -0.112 -3.169 -0.682; H -1.618 -3.217 -0.479"}], "notes_on_the_results": {"doubts": ["[Co(HPO₄)(H₂O)₅]: It has an imaginary wavenumber of 150i cm⁻¹, which was counted as real, so it may not be a minimum."]}, "run_times": ["a search by a learned potential (OrbMol-v2, with a cheap continuum), with single points by B3LYP-D4 in C-PCM water in PySCF, 4 runs (3 to 22 atoms): 18 to 286 s each on 8 vCPUs (AMD EPYC).", "relaxation of the likeliest forms by B3LYP-D4 in C-PCM water, in PySCF, 3 runs (19 to 22 atoms): 819 to 1,046 s each on 8 vCPUs (AMD EPYC, Intel Xeon).", "a search by a learned potential (OrbMol-v2, with a cheap continuum), with single points and forces by B3LYP-D4 in C-PCM water in PySCF (22 atoms): 264 s on 8 vCPUs (AMD EPYC).", "relaxation of the likeliest forms by B3LYP-D4 in C-PCM water, in PySCF, 2 runs (3 to 6 atoms): 17 to 89 s each on 4 vCPUs (AMD EPYC, Intel Xeon).", "vibrations by B3LYP-D4 in C-PCM water, in PySCF, 2 runs (3 to 6 atoms): 5 to 32 s each on 4 vCPUs (AMD EPYC).", "def2-TZVPD single points in PySCF, in four functionals in SMD water, and in ωB97M-V also in C-PCM and a vacuum, 11 runs (3 to 22 atoms): 11 to 1,152 s each on 4 vCPUs (AMD EPYC, Intel Xeon).", "vibrations by B3LYP-D4 in C-PCM water, in PySCF, 5 runs (16 to 22 atoms): 251 to 936 s each on 16 vCPUs (AMD EPYC, Intel Xeon).", "a search of outer waters by a learned potential (OrbMol-v2, with a cheap continuum), 7 runs (42 to 58 atoms): 477 to 1,415 s each on 32 vCPUs (AMD EPYC, Intel Xeon).", "relaxation with outer waters by B3LYP-D4 in C-PCM water, in PySCF, 6 runs (42 to 55 atoms): 444 to 1,806 s each on 16 vCPUs (AMD EPYC, Intel Xeon).", "vibrations with outer waters by B3LYP-D4 in C-PCM water, in PySCF, 16 runs (42 to 58 atoms): 1,220 to 2,605 s each on 32 vCPUs (AMD EPYC, Intel Xeon).", "def2-TZVPD single points in PySCF, in three functionals in SMD water, 6 runs (42 to 55 atoms): 458 to 1,709 s each on 16 vCPUs (AMD EPYC).", "a search by a learned potential (OrbMol-v2, with a cheap continuum), with single points by B3LYP-D4 in C-PCM water in PySCF, 2 runs (22 to 25 atoms): 697 to 763 s each on 16 vCPUs (AMD EPYC).", "relaxation of the likeliest forms by B3LYP-D4 in C-PCM water, in PySCF, 3 runs (22 to 25 atoms): 456 to 3,944 s each on 16 vCPUs (AMD EPYC, Intel Xeon).", "a search by a learned potential (OrbMol-v2, with a cheap continuum), with single points and forces by B3LYP-D4 in C-PCM water in PySCF, 2 runs (22 to 25 atoms): 802 to 1,370 s each on 16 vCPUs (Intel Xeon).", "relaxation with outer waters by B3LYP-D4 in C-PCM water, in PySCF (58 atoms): 2,175 s on 32 vCPUs (AMD EPYC).", "def2-TZVPD single points in PySCF, in three functionals in SMD water (58 atoms): 1,597 s on 32 vCPUs (AMD EPYC)."]}